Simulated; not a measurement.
{"step": "CHCCHC* + O* → CCHCC* + OH*", "face": "Ir(211)", "about": "Part of a network of reactions for the thermal atomic layer deposition of Ir on itself. The slab was cut from the crystal at rev-vdW-DF2's lattice (a = 3.859 Å), and is 8.5 Å thick, with its lowest 50% of atoms held. It has (111) terraces three atoms wide, between (100) steps. In rev-vdW-DF2's tests of this slab with Cl, CO and an adatom, a finer k-mesh than the energies' moved an energy of adsorption by up to 0.008 eV (0.4%), a wider cell (where the site was the same) by 0.009 eV (0.5%), and more held layers by 0.02 eV (1.2%), where the percentages are of those energies' mean size.", "method": "Plane-wave PAW DFT in our DFT code. rev-vdW-DF2 made the structures and vibrations, from starts that learned potentials proposed, and r²SCAN+rVV10, optB88-vdW and RPBE are single points on those structures. optB88-vdW is close kin to rev-vdW-DF2, so their agreement shows little, and RPBE has no dispersion, so it binds large fragments too weakly. A star marks what is adsorbed. Each fragment is alone in its cell on a clean face, where a film that grows is crowded and rough. Energies are electronic, with no zero-point energy unless they say so. The slab is Ir72, with its lowest 36 atoms held, in a cell of 1.09 nm² by 25 Å, with a dipole correction. Its k-mesh is 2×2 shifted for structures and 3×3 shifted for energies, which are extrapolated from a Gaussian smearing of 0.2 eV. Each energy had a search for lower electronic states. rev-vdW-DF2's also tested for a magnet, and the other methods have spin only where it found one. Wavenumbers are with the slab held still, so by the reduced mass the stretch of a bond to one of its atoms is too low, by up to about half where that atom is much the lighter. Reactants and products are each at their lowest found, and apart, from runs that aren't among those timed here. Atoms count as bonded within 1.22 times the sum of their covalent radii plus 0.1 Å, and hollows of different stacking aren't told apart.", "search": "The learned potential PET-MAD began 18 scans and 40 guesses with the bonds half made, and refined the lowest, which it also tried at 24 other places. Another learned potential climbed from 32 copies of the lowest tops. DFT tried 3 of the lowest paths, and a lower one may exist. Moves between sites and conformers are taken to be faster than the step. One calculator jumped between all these structures, which is the likely cause of any warning on its trajectory's energy.", "known_errors": ["Against 15 barriers of small molecules on Ru, Rh, Ir and NiAl, derived from measurements (three are those of functionals that match molecular beams, one of them RPBE), the mean absolute error was 0.41 eV (46% of the mean size) in rev-vdW-DF2, 0.50 (55%) in r²SCAN+rVV10, 0.35 (39%) in optB88-vdW and 0.16 (18%) in RPBE. On average rev-vdW-DF2 put the 7 from the gas 0.56 eV (77%) too low, the 5 splittings on the surface 0.29 eV (31%) too low and the 3 recombinations 0.28 eV (22%) too high. In rev-vdW-DF2, 29 differences between them of over 0.2 eV (0.87 on average) were 58% off, and 86% had the right sign. So rev-vdW-DF2 missed our pass mark (0.2 eV and 25%, with differences under 50% off and 85% right in sign). RPBE met it. Trends between faces are barely tested. No measured case had a halogen, a precursor or a large ligand, or was on Mo or a silicide.", "A random 162 steps were searched again on PET-MAD alone, about three times as hard and from another seed. In rev-vdW-DF2 its top was over 0.1 eV lower (about 14% of a typical barrier) in 24, and that much higher in 11. Only 10 of the lower ones were converged saddles that lead to the products, and those were at most 0.5 eV lower.", "As a test of the program alone, VASP made r²SCAN+rVV10 single points on the same structures for 1099 steps of smaller fragments without spin. Its barriers differed from our DFT code's by a mean 0.004 eV (0.6% of their mean size), and by at most 0.03."], "outcome": "The top is a saddle that was converged on DFT's forces, with a negative curvature along its mode. DFT relaxations from its two sides gave the structures before and after it. Those could stop at 0.05 eV/Å, so either may be a shelf and no true minimum.", "top_above_the_reactants_eV": {"rev-vdW-DF2": 1.71, "r²SCAN+rVV10": 1.78, "optB88-vdW": 1.7, "RPBE": 1.68, "range": "0.10 eV, 6% of their mean size (0.08 eV without RPBE)"}, "reaction_energy_eV": {"rev-vdW-DF2": 0.42, "r²SCAN+rVV10": 0.35, "optB88-vdW": 0.45, "RPBE": 0.46, "range": "0.11 eV, 26% of their mean size (0.10 eV without RPBE)", "signs": "agree"}, "rates": {"about": "By transition-state theory, at kT/h over the highest in free energy of the top and the two sides, with no tunnelling, diffusion or count of equivalent paths. Where two fragments meet, a constant is per site, and is to be multiplied by both coverages. The adsorbate's atoms vibrate harmonically on a rigid slab, with imaginary modes and those under 50 cm⁻¹ raised to that, which understates the entropy of what is loosely bound.", "°C": [200, 300, 400], "forward": {"rev-vdW-DF2_zero_point_change_to_the_top_eV": -0.15, "rev-vdW-DF2_prefactor_over_the_top_at_300_°C_per_s": "1.0e+13", "log10_rate_constant_per_s": {"rev-vdW-DF2": [-3.6, -0.7, 1.4], "r²SCAN+rVV10": [-4.5, -1.4, 0.8], "optB88-vdW": [-3.5, -0.6, 1.5], "RPBE": [-3.3, -0.4, 1.6], "range": [1.2, 1.0, 0.8], "range_without_RPBE": [1.0, 0.8, 0.7]}}, "backward": {"rev-vdW-DF2_zero_point_change_to_the_top_eV": -0.15, "rev-vdW-DF2_prefactor_over_the_top_at_300_°C_per_s": "4.1e+12", "log10_rate_constant_per_s": {"rev-vdW-DF2": [0.4, 2.6, 4.1], "r²SCAN+rVV10": [-1.1, 1.3, 3.0], "optB88-vdW": [0.9, 3.0, 4.5], "RPBE": [1.2, 3.2, 4.6], "range": [2.3, 1.9, 1.6], "range_without_RPBE": [2.0, 1.7, 1.5]}}}, "in_rev-vdW-DF2": {"apart": {"CHCCHC*": "C to 3 Ir; C to 1 Ir (×2); C to 2 Ir", "O*": "O to 2 Ir", "CCHCC*": "C to 2 Ir (×2); C to 1 Ir; C to 3 Ir", "OH*": "O to 2 Ir"}, "along_the_path": {"before": {"eV_against_the_top_on_the_structures_mesh": -1.09, "parting_C5–H6_Å": 1.09, "forming_H6–O7_Å": 2.44, "bonded": "C to 2 Ir (×3); C to 1 Ir; O to 2 Ir"}, "top": {"eV_against_the_top_on_the_structures_mesh": 0.0, "parting_C5–H6_Å": 1.53, "forming_H6–O7_Å": 1.13, "bonded": "C to 2 Ir (×3); C to 1 Ir; O to 2 Ir"}, "after": {"eV_against_the_top_on_the_structures_mesh": -0.31, "parting_C5–H6_Å": 2.9, "forming_H6–O7_Å": 0.98, "bonded": "C to 2 Ir; C to 1 Ir (×2); C to 3 Ir; O to 2 Ir"}}, "at_the_top": {"bonds_to_the_slab_Å": {"C1–Ir(s)": [1.87, 2.08], "C2–Ir(s)": [2.24], "C4–Ir(s)": [2.02, 2.42], "C5–Ir(s)": [2.08, 2.19], "O7–Ir(s)": [2.03, 2.05]}, "own_bonds_Å": {"C1–C2": 1.44, "C2–H3": 1.09, "C2–C4": 1.46, "C4–C5": 1.41, "H6–O7": 1.13}, "bader_charge_e": -1.24, "bader_charges_e": {"C1": -0.34, "C2": -0.03, "H3": 0.09, "C4": -0.22, "C5": -0.34, "H6": 0.5, "O7": -0.91}, "work_function_eV": {"clean": 5.53, "with_it": 5.31}, "d_band_centre_of_the_bonded_atoms_when_clean_eV": -2.05, "largest_move_of_a_slab_atom_Å": 0.16, "wavenumbers_cm-1": "848i 183 262 310 310 350 387 426 467 495 553 607 672 812 924 1139 1163 1235 1252 1329 3053", "structure_Å": "C1 0.00 0.00 1.44; C2 0.24 -1.35 1.85; H3 0.70 -1.62 2.81; C4 -0.39 -2.33 0.97; C5 -0.45 -3.70 0.66; H6 -0.81 -5.08 1.22; O7 -1.32 -6.08 1.32; Ir(s) 1.44 -0.68 0.09; Ir(s) -0.78 1.09 0.14; Ir(s) 1.11 -3.31 -0.65; Ir(s) -1.13 -1.50 -0.72; Ir(s) -1.41 -4.09 -1.26; Ir(s) -2.93 -5.86 0.07; Ir(s) -0.70 -7.57 0.08"}}, "run_times": ["a search for a fragment's poses with the learned potential PET-MAD (78 atoms): 685 s on 16 vCPUs (Intel Xeon).", "a search for a step's saddles with the learned potential PET-MAD (79 atoms): 585 s on 16 vCPUs (AMD EPYC).", "rev-vdW-DF2 search for a saddle and its ends in our DFT code, with the learned potential PET-MAD choosing the steps (79 atoms): 1,005 s on 16 vCPUs (AMD EPYC).", "rev-vdW-DF2 relaxation of a slab in our DFT code (72 atoms): 37 s on 16 vCPUs (AMD EPYC).", "rev-vdW-DF2 single point on a slab in our DFT code, with a search for lower electronic states, 3 runs (72 to 79 atoms): 23 to 368 s each on 16 vCPUs (AMD EPYC).", "r²SCAN+rVV10 single point on a slab in our DFT code, with a search for lower electronic states, 2 runs (72 to 79 atoms): 120 to 313 s each on 16 vCPUs (AMD EPYC, Intel Xeon).", "optB88-vdW single point on a slab in our DFT code, with a search for lower electronic states, 2 runs (72 to 79 atoms): 48 to 87 s each on 16 vCPUs (AMD EPYC, Intel Xeon).", "RPBE single point on a slab in our DFT code, with a search for lower electronic states, 2 runs (72 to 79 atoms): 37 to 208 s each on 16 vCPUs (AMD EPYC, Intel Xeon).", "searches for saddles and their ends with a learned potential, and not DFT (79 atoms): 16 s on one shared H100.", "rev-vdW-DF2 force constants of an adsorbate by finite differences in our DFT code, 2 runs (79 atoms): 470 to 1,310 s each on 16 vCPUs (AMD EPYC, Intel Xeon)."]}